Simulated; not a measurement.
{"formula": "Y2MgIr3Ga4", "space_group": "P-4m2", "property": "optical response and colour of a metal", "method": {"name": "r²SCAN", "program": "dft", "known_error": "In our tests on 21 metals, its reflectance near 633 nm missed the measured one by 4 percentage points in the median, but by 19 to 28 in copper, TiN and AuAl₂, and in an earlier test by 38 in VN."}, "notes": ["The spectrum is that of independent particles, without local fields or spin–orbit coupling. The free electrons' damping isn't calculated, but taken as 0.1 eV. The transitions between bands are smeared by 0.1 eV, and their lifetimes, which would smooth peaks and dips, are left out.", "A reflectance is a flat surface's at normal incidence, and the colour is that of its mirror reflection in daylight. They and ε are means over polarisations. The film is free-standing and has that mean ε, and the sunlight is AM1.5G. The sphere is far smaller than the wavelength, and a value for a range is a mean over photon energy.", "The lowest plasmon is taken as the first energy at which ε₁ rises through zero with an ε₂ under 2, or under 5 if that zero is sharp. The strongest peak of energy loss can lie far higher. Over 8 eV ε₁ often grazes zero, so the plasmon can be many eV wide, and another zero could have counted. Its energy hasn't been tested against measurement."], "values": {"unscreened_plasma_energy_of_free_electrons_eV": 4.31, "least_unscreened_plasma_energy_over_polarisations_eV": 2.05, "polarisation_of_plasmon_and_onset": "across c", "lowest_plasmon_eV": 14.94, "interband_onset_eV": null, "reflectance_percent": {"450 nm": 54, "550 nm": 53, "633 nm": 57, "650 nm": 59}, "permittivity_at_633_nm": {"ε1": -5.2, "ε2": 16}, "interband_ε2": {"0.5 eV": 85, "0.75 eV": 58, "1 eV": 36, "1.25 eV": 26, "1.5 eV": 22, "2 eV": 15, "3 eV": 10, "5 eV": 7.5}, "plasmonic_quality_−ε1/ε2_at_633_nm": 0.33, "colour_CIELAB": {"L*": 78, "a*": 2, "b*": 0, "C*": 2}, "sunlight_absorbed_by_an_opaque_piece_percent": 37, "daylight_through_a_10_nm_film_percent": 29, "width_of_hyperbolic_range_eV": 0.0, "absorption_of_a_small_sphere_in_water_um2_per_um3": {"400 to 700 nm": 20, "700 to 1350 nm": 5.2}, "mean_interband_ε2_from_800_to_2500_nm": 43}, "structure": {"cell": {"a": 4.019, "c": 11.317}, "sites": [["Y", "2g", 0, 0.5, 0.264], ["Mg", "1a", 0, 0, 0], ["Ir", "1b", 0.5, 0.5, 0], ["Ir", "2g", 0, 0.5, 0.6366], ["Ga", "1c", 0.5, 0.5, 0.5], ["Ga", "1d", 0, 0, 0.5], ["Ga", "2g", 0, 0.5, 0.8558]], "relaxed_in": "r²SCAN", "starting_structure": "a calculated one from the Alexandria database"}, "ground_state": {"method": "r²SCAN", "program": "dft", "energy_above_hull_meV_per_atom": 91, "magnetic_order": "none"}, "notes_on_the_results": {"notes": ["The free electrons' plasma energy is 4.31 eV (5.1 across c and 2.1 along c). The plasmon is given for light polarised across c, where the crystal conducts best. That polarisation's ε₁ first rises through zero at 3.95 eV, but with an ε₂ of 6.3 that is too damped to count as a plasmon. The lowest zero that is sharp, or has little loss, is the plasmon at 14.94 eV.", "For light polarised across c, the ε₂ of the transitions between bands is already over 1 at 0.3 eV, the lowest energy that is looked at, so no onset is given. A clear window, in which it stays under 1 just above the plasmon, is looked for only where the plasmon lies under 5 eV.", "At 633 nm, depending on the polarisation, it reflects 59% across c and 54% along c, a contrast of 5 points.", "The absorption of a small sphere of it in water has no strong, clear peak between 0.5 and 5 eV, but rises to 62 μm² per μm³ by 5 eV. The sphere's plasmon needs ε₁ near −3.5 and a small ε₂.", "From 3.95 eV to 4.96 eV, ε₁ is negative for one polarisation and positive for another, and that is the widest of several such stretches. But to count as hyperbolic it has to be larger in size than ε₂ in both, and no such range is 0.05 eV wide. Within that stretch it comes nearest at 4.41 eV, where ε is 1.1 + 7.0i across c and −1.6 + 10i along c."]}, "run_times": {"this_property": ["r²SCAN single point with independent-particle optics (10 atoms, 324 k-points, 162-point k-mesh for the optics, 152 bands, k·p interpolation between the k-points): 2.4 min on 4 vCPUs (Intel Xeon)."]}}